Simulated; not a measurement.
{"material": "amorphous Si₄₄B₃₅Al₂₁ oxide", "family": "silicate glasses and oxynitrides", "design": {"base": "Si", "second": "Al", "second_percent": 21, "third": "B", "third_percent": 35, "fourth": null, "fourth_percent": 0, "nitrogen": 0}, "nominal_atomic_percent": {"Al": 7.72, "B": 12.87, "O": 63.24, "Si": 16.18}, "method": "One cell of this glass, which learned potentials quenched from the melt and DFT then relaxed. One cell's values scatter about the glass's. Springs kept the hot anions from pairing. So fast a quench leaves more disorder than a real glass has, and the composition may really crystallise or unmix. VASP then calculated the cells in r²SCAN+rVV10 at one k-point, without spin. A cell counts as relaxed if no force is over 0.15 eV/Å. A learned potential proposes how the ions follow a strain or a field, and directions in which it slides are pinned. That can leave one cell's modulus a fifth too high. The moduli are Voigt's averages, an upper bound. Neighbours are counted within 1.32 times the cation's usual distance to its three nearest anions, and their means are over the cations. The mean bond length averages each kind of bond's median. The formation energy is from the elements' crystals and molecules, whose runs had their own cutoff and k-meshes, with no correction. The electrons' responses are plain r²SCAN's. The spectrum is of independent electrons on a finer mesh, with the empty bands raised by HSE06's shift. Tauc's line is fitted where α is 30,000 to 200,000 per cm, and no gap is given where it ends well below the cells' lowest transitions. The index is at 633 nm, from ε∞ in a finite field, with that spectrum's dispersion.", "check_against_measurements": {"summary": "Against measurements on dense films and bulk glasses of oxides and oxynitrides, this method's mean error, and its root-mean-square error in a change, were: density 1% low and 5% (45 cases); Young's modulus 18% low and 21% (29 cases); index 1% high and 3% (34 cases); dielectric constant κ 3% low and 37% (76 cases); Tauc gap 13% low and 23% (31 cases, and 1 with no value). Over amorphous materials of all sorts, they were 1% high and 2% for 50 bond lengths, and 1% high and 13% for 53 coordination numbers. No formation energy or thermal conductivity was compared.", "properties": {"density": {"bar": "met", "least_change_taken_as_resolved": "12%"}, "Young's modulus": {"bar": "missed, with an error in a change of 21% (23% among films), against a bar of 11% and 64% for predicting no change", "least_change_taken_as_resolved": "26%"}, "refractive index": {"bar": "missed, with an error in a change of 4.1% among films, against a bar of 3.5% and 19% for predicting no change", "least_change_taken_as_resolved": "7%"}, "dielectric constant κ": {"bar": "missed, with an error in a change of 37% (45% among films), against a bar of 15% and 90% for predicting no change", "least_change_taken_as_resolved": "57%"}, "Tauc gap": {"bar": "missed, with an error in a change of 23%, against a bar of 9% and 39% for predicting no change", "least_change_taken_as_resolved": "26%"}, "mean bond length": {"bar": "missed, with an error in a change of 2.7% among films, against a bar of 2% and 22% for predicting no change", "least_change_taken_as_resolved": "4%"}, "mean coordination number": {"bar": "missed, with an error in a change of 13% (15% among films), against a bar of 10% and 69% for predicting no change", "least_change_taken_as_resolved": "17%"}}}, "atoms_in_the_cell": {"Al": 8, "B": 14, "O": 65, "Si": 16}, "density_g_per_cm3": 1.981, "youngs_modulus_gpa": 50.267, "mean_coordination": 3.684, "mean_bond_length_angstrom": 1.573, "formation_energy_ev_per_atom": -2.841, "bulk_modulus_gpa": 29.054, "shear_modulus_gpa": 20.743, "failures": [], "structure_from_the_learned_potential": {"cubic_cell_side_angstrom": 11.597, "positions_angstrom": {"Al": [[10.21, 3.689, 0.122], [3.143, 0.924, 5.622], [4.215, 5.755, 2.868], [6.067, 2.251, 5.161], [6.069, 2.007, 8.476], [2.386, 6.326, 8.372], [10.963, 1.201, 10.821], [3.567, 3.588, 9.932]], "B": [[1.213, 10.705, 0.324], [3.395, 10.524, 1.162], [0.101, 9.563, 7.381], [0.545, 4.744, 9.843], [8.023, 2.956, 6.833], [2.278, 8.892, 8.214], [3.456, 1.083, 8.272], [2.335, 6.756, 1.286], [10.06, 3.406, 5.402], [3.519, 10.507, 3.581], [0.655, 8.299, 0.116], [1.509, 2.377, 9.558], [1.668, 5.124, 2.993], [4.805, 4.816, 8.368]], "O": [[7.895, 11.572, 11.194], [3.634, 6.718, 1.541], [5.4, 6.696, 3.648], [0.963, 9.309, 8.416], [7.009, 1.986, 6.901], [2.815, 10.768, 4.819], [9.839, 4.673, 4.951], [4.19, 3.402, 11.493], [5.056, 3.51, 8.726], [7.309, 6.208, 5.803], [8.331, 10.06, 9.06], [9.156, 9.248, 11.41], [0.408, 1.542, 2.941], [2.807, 10.685, 2.434], [6.917, 2.022, 3.666], [2.971, 9.362, 7.101], [0.413, 9.647, 0.291], [5.482, 5.593, 7.534], [10.977, 4.589, 10.46], [9.311, 4.42, 1.369], [6.462, 8.678, 2.108], [0.911, 5.712, 9.021], [1.028, 3.998, 3.322], [2.378, 6.243, 6.619], [7.335, 2.054, 1.01], [4.696, 10.259, 0.995], [9.405, 2.209, 11.02], [6.711, 11.379, 2.282], [7.45, 8.277, 4.395], [2.463, 2.192, 1.395], [2.632, 5.731, 3.927], [2.231, 8.204, 4.809], [1.82, 7.788, 0.564], [9.038, 6.738, 0.343], [10.311, 11.326, 10.263], [10.197, 6.363, 2.879], [0.435, 1.651, 9.519], [2.12, 2.061, 4.861], [7.731, 4.18, 7.364], [7.656, 6.322, 2.492], [4.762, 1.204, 5.32], [9.673, 7.252, 5.35], [11.53, 2.579, 0.532], [2.776, 7.903, 8.944], [1.469, 5.764, 1.817], [11.296, 7.569, 11.121], [4.928, 1.667, 1.861], [9.14, 2.686, 6.13], [0.378, 6.291, 4.84], [2.663, 0.7, 7.277], [1.631, 3.699, 10.025], [0.602, 9.862, 6.116], [11.208, 2.737, 5.155], [5.892, 3.968, 5.469], [9.347, 7.667, 9.338], [3.644, 5.207, 9.029], [4.103, 4.085, 2.457], [8.049, 8.387, 7.064], [4.796, 10.122, 3.606], [2.841, 1.996, 9.264], [2.559, 10.681, 0.105], [10.37, 9.424, 7.526], [7.066, 2.069, 9.856], [0.606, 0.353, 0.535], [4.761, 0.885, 8.442]], "Si": [[8.932, 10.565, 10.491], [6.72, 7.466, 3.172], [2.143, 9.538, 5.737], [6.586, 4.981, 6.479], [3.963, 2.887, 1.402], [0.95, 1.725, 1.447], [10.412, 6.124, 4.469], [6.498, 1.41, 2.254], [9.052, 5.951, 1.763], [1.915, 6.636, 5.162], [5.747, 10.103, 2.236], [0.836, 2.583, 4.132], [7.851, 1.593, 11.149], [9.036, 8.857, 8.249], [8.124, 7.577, 5.68], [9.694, 7.797, 10.933]]}}, "structure_relaxed_by_dft": {"cubic_cell_side_angstrom": 11.588, "positions_angstrom": {"Al": [[10.189, 3.681, 0.122], [3.142, 0.911, 5.623], [4.223, 5.74, 2.871], [6.069, 2.239, 5.167], [6.06, 1.998, 8.468], [2.383, 6.326, 8.368], [10.947, 1.194, 10.827], [3.559, 3.585, 9.924]], "B": [[1.21, 10.703, 0.311], [3.394, 10.534, 1.144], [0.095, 9.569, 7.369], [0.535, 4.745, 9.839], [8.018, 2.963, 6.828], [2.274, 8.89, 8.212], [3.45, 1.073, 8.277], [2.344, 6.75, 1.285], [10.065, 3.415, 5.398], [3.51, 10.508, 3.565], [0.662, 8.292, 0.109], [1.5, 2.375, 9.566], [1.677, 5.113, 2.991], [4.799, 4.809, 8.356]], "O": [[7.882, 11.555, 11.2], [3.647, 6.692, 1.534], [5.398, 6.689, 3.654], [0.958, 9.32, 8.41], [6.998, 1.991, 6.893], [2.817, 10.767, 4.81], [9.844, 4.678, 4.933], [4.186, 3.393, 11.485], [5.051, 3.5, 8.717], [7.318, 6.2, 5.795], [8.317, 10.058, 9.058], [9.149, 9.226, 11.403], [0.41, 1.529, 2.956], [2.798, 10.693, 2.418], [6.907, 2.027, 3.665], [2.967, 9.358, 7.093], [0.413, 9.643, 0.287], [5.472, 5.59, 7.521], [10.954, 4.57, 10.444], [9.292, 4.405, 1.374], [6.451, 8.668, 2.099], [0.909, 5.709, 9.014], [1.038, 3.989, 3.326], [2.367, 6.246, 6.618], [7.312, 2.058, 1.003], [4.697, 10.263, 0.986], [9.395, 2.195, 11.024], [6.716, 11.37, 2.281], [7.444, 8.276, 4.387], [2.456, 2.185, 1.396], [2.642, 5.724, 3.924], [2.249, 8.201, 4.796], [1.826, 7.786, 0.571], [9.04, 6.715, 0.333], [10.3, 11.31, 10.272], [10.195, 6.36, 2.867], [0.425, 1.65, 9.527], [2.142, 2.063, 4.857], [7.725, 4.182, 7.376], [7.651, 6.319, 2.487], [4.762, 1.201, 5.336], [9.67, 7.255, 5.341], [11.513, 2.586, 0.551], [2.769, 7.899, 8.95], [1.472, 5.76, 1.82], [11.294, 7.557, 11.105], [4.916, 1.65, 1.866], [9.127, 2.702, 6.111], [0.387, 6.299, 4.821], [2.656, 0.689, 7.277], [1.626, 3.701, 10.03], [0.604, 9.855, 6.099], [11.222, 2.748, 5.174], [5.906, 3.959, 5.466], [9.345, 7.662, 9.318], [3.631, 5.194, 9.016], [4.091, 4.071, 2.464], [8.039, 8.384, 7.056], [4.788, 10.118, 3.594], [2.832, 1.998, 9.26], [2.558, 10.688, 0.086], [10.355, 9.438, 7.519], [7.069, 2.063, 9.838], [0.603, 0.361, 0.538], [4.755, 0.876, 8.461]], "Si": [[8.921, 10.549, 10.492], [6.714, 7.461, 3.166], [2.147, 9.533, 5.723], [6.587, 4.983, 6.477], [3.956, 2.876, 1.404], [0.941, 1.724, 1.457], [10.411, 6.13, 4.458], [6.49, 1.408, 2.255], [9.045, 5.941, 1.76], [1.925, 6.634, 5.151], [5.747, 10.098, 2.228], [0.845, 2.577, 4.14], [7.84, 1.586, 11.141], [9.026, 8.861, 8.238], [8.12, 7.577, 5.672], [9.692, 7.779, 10.914]]}}, "run_times": ["melt and quench on the learned potential PET-MAD-S 1.6 (with VASP's single points, to correct its pressure), 6 runs (98 to 103 atoms): 4,295 to 6,177 s each on 4 vCPUs (AMD EPYC, Intel Xeon).", "r²SCAN+rVV10 relaxation in VASP, 6 runs (98 to 103 atoms): 375 to 843 s each on 16 vCPUs (AMD EPYC, Intel Xeon).", "r²SCAN response to a field in VASP, 4 runs (98 atoms): 517 to 1,448 s each on 16 vCPUs (AMD EPYC, Intel Xeon).", "r²SCAN response to a field in VASP (again, by damped steps, as the Born charges had missed their sum rule), 3 runs (98 atoms): 1,721 to 3,617 s each on 16 vCPUs (AMD EPYC).", "r²SCAN+rVV10 force constants in VASP, 4 runs (98 atoms): 549 to 908 s each on 16 vCPUs (AMD EPYC).", "r²SCAN+rVV10 elastic constants in VASP, 6 runs (98 to 103 atoms): 648 to 1,411 s each on 16 vCPUs (AMD EPYC, Intel Xeon).", "HSE06 levels in VASP, 4 runs (98 atoms): 121 to 149 s each on 16 vCPUs (AMD EPYC, Intel Xeon).", "r²SCAN optical spectrum in VASP, 4 runs (98 atoms): 313 to 621 s each on 16 vCPUs (AMD EPYC, Intel Xeon)."]}